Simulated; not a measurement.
{"formula": "Ba2CuAu2", "space_group": "C2/m", "property": "Bader charges", "method": {"name": "r²SCAN, with Bader's analysis of the density", "program": "our DFT code", "known_error": "In our tests on over 100 crystals, our DFT code's and VASP's mean charges of an element differed by 0.01 e in the median, and by about 0.3 e at most, in perchlorates, where our DFT code's match a calculation with all the electrons."}, "notes": ["Sites are numbered by element in the order of the structure's list, and are given only where an element's atoms differ by 0.05 e or more.", "A Bader charge is not an oxidation state: in a salt it's usually smaller, and in an alloy it also counts how the atoms share the space.", "Our own script averages the atoms' charges, and gives any maximum of the density on a bond between two like atoms of a non-metal or metalloid to those atoms.", "Electrons between the atoms, as in an electride, count as an atom's unless the density has a maximum there.", "The values leave out spin–orbit coupling."], "structure": {"cell": {"a": 11.938, "b": 4.544, "c": 12.114, "beta": 115.93}, "sites": [["Ba", "4i", 0.0881, 0, 0.3959], ["Ba", "4i", 0.3072, 0, 0.8633], ["Cu", "4i", 0.4237, 0, 0.1824], ["Au", "4i", 0.0472, 0, 0.9083], ["Au", "4i", 0.3674, 0, 0.3706]], "relaxed_in": "r²SCAN", "starting_structure": "a calculated one from the Alexandria database"}, "values": {"mean_charges_e": {"Ba": 1.25, "Cu": -0.3, "Au": -1.1}, "charges_of_unlike_sites_e": {"Ba1": 1.21, "Ba2": 1.3, "Au1": -0.97, "Au2": -1.23}, "mean_basin_volumes_Å3": {"Ba": 28.8, "Cu": 21.3, "Au": 34.4}}, "ground_state": {"method": "r²SCAN", "program": "our DFT code", "energy_above_hull_meV_per_atom": 46, "magnetic_order": "none"}, "run_times": {"this_property": ["Our DFT code, r²SCAN single point with Bader charges (10 atoms, 384 k-points): 21 s on 16 vCPUs (AMD EPYC)."]}}